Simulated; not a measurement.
{"material": "amorphous W₅₇Ti₃₅Zn₈", "nominal_atomic_percent": {"Ti": 35.0, "W": 57.0, "Zn": 8.0}, "how_its_cells_were_made": "The learned potential PET-MAD-S 1.6 cooled 6 melts of about 100 atoms (starting temperature 2600 to 3100 K) at 21 to 200 K/ps, with its pressure corrected to DFT's, to 45% of their starting temperature, and then to 300 K in a few ps. VASP, in r²SCAN at one k-point, without spin, then relaxed each glass's atoms and volume at 0 K. So fast a quench leaves more disorder than a real glass has, and the composition may really crystallise or unmix.", "cell": "Number 5 of 5. One cell's values scatter about the glass's.", "atoms_in_the_cell": {"Ti": 35, "W": 57, "Zn": 8}, "structure": {"method": "A learned potential's quench, relaxed in r²SCAN by VASP.", "cubic_cell_side_angstrom": 11.785, "positions_angstrom": {"Ti": [[4.02, 11.25, 3.5], [1.84, 11.74, 5.54], [0.45, 0.11, 10.83], [4.17, 8.77, 10.96], [4.9, 6.3, 0.7], [3.66, 8.83, 1.84], [10.67, 9.07, 1.83], [4.33, 1.74, 1.79], [7.48, 7.29, 5.31], [1.13, 2.33, 0.56], [2.71, 10.53, 9.62], [5.56, 4.13, 2.32], [6.26, 1.76, 9.04], [9.35, 8.43, 9.21], [11.48, 7.16, 11.37], [8.28, 10.7, 1.37], [0.03, 9.45, 4.72], [3.14, 6.11, 3.05], [9.83, 3.11, 5.13], [7.92, 11.0, 8.12], [10.0, 10.39, 11.1], [6.28, 8.4, 0.89], [4.18, 3.53, 9.36], [6.66, 8.6, 7.85], [2.86, 8.99, 4.44], [10.04, 0.69, 9.07], [9.68, 3.85, 8.09], [1.71, 7.59, 9.34], [6.88, 4.32, 8.9], [10.95, 10.73, 6.83], [2.19, 2.8, 7.44], [1.31, 6.96, 5.5], [11.23, 3.01, 2.52], [6.95, 2.6, 4.44], [8.47, 5.1, 3.64]], "W": [[4.19, 10.29, 6.62], [8.72, 0.3, 5.56], [8.95, 5.59, 10.52], [1.81, 1.13, 3.02], [1.58, 4.68, 10.19], [7.99, 2.13, 7.21], [0.35, 4.47, 6.86], [5.96, 0.66, 6.3], [4.67, 1.06, 11.0], [8.38, 6.44, 7.98], [6.09, 9.51, 3.31], [11.2, 0.52, 4.31], [7.66, 4.58, 6.21], [11.27, 1.73, 6.83], [5.5, 10.97, 0.87], [4.09, 6.05, 9.96], [10.11, 5.81, 6.06], [1.12, 0.24, 8.13], [8.21, 7.9, 2.63], [8.53, 2.87, 10.39], [0.94, 5.06, 1.32], [6.1, 3.71, 11.47], [2.74, 11.48, 0.7], [8.83, 7.97, 0.07], [7.09, 1.64, 1.1], [11.28, 7.82, 7.34], [2.39, 6.87, 0.21], [4.62, 7.68, 5.68], [10.32, 7.38, 4.07], [11.74, 2.67, 9.5], [1.25, 9.37, 0.0], [4.13, 8.2, 8.36], [10.21, 6.08, 1.7], [3.45, 4.1, 0.39], [2.36, 1.79, 10.13], [5.58, 6.0, 7.43], [2.53, 3.57, 2.89], [9.09, 1.31, 2.93], [9.12, 8.98, 6.39], [3.88, 0.94, 8.05], [11.35, 11.74, 1.63], [5.21, 3.21, 6.83], [9.05, 10.09, 3.99], [11.23, 5.77, 9.02], [0.04, 9.74, 9.24], [5.73, 6.9, 3.2], [7.1, 9.56, 10.53], [5.33, 4.98, 4.84], [9.96, 1.42, 0.16], [0.21, 5.16, 4.0], [7.65, 0.29, 10.73], [6.64, 0.19, 3.47], [1.44, 10.34, 2.75], [6.64, 6.93, 10.23], [5.37, 10.91, 9.16], [0.98, 7.66, 2.5], [1.79, 9.29, 7.02]], "Zn": [[2.8, 5.56, 7.7], [10.87, 4.06, 11.57], [7.42, 5.84, 1.05], [8.74, 3.73, 1.29], [0.91, 2.71, 4.9], [4.14, 2.06, 4.57], [2.73, 4.59, 5.4], [6.81, 10.04, 5.7]]}}, "density": {"method": "The volume that VASP's r²SCAN gave after the learned potential's quench.", "known_error": "Against 31 measured amorphous metals it was 3% high on average, and its root-mean-square error in a change was 9%.", "g_per_cm3": 12.9}, "resistivity": {"method": "Calculated by the Kubo–Greenwood formula, in r²SCAN without spin, by our plane-wave PAW DFT code, at 500 eV on a shifted 3×3×3 mesh. The formula's delta function is broadened to a half-width of 0.1 eV at 1/e of its height. The conductivity is averaged over the axes. The structure is VASP's relaxed one, with no thermal motion, so the temperature enters only by the Fermi function. Spin–orbit coupling, localisation beyond the cell, and a real sample's impurities, voids and surfaces are left out.", "known_error": "It narrowly missed our bar on 93 measured amorphous metals with under 40% of Mn, Fe and Co. It was about 10% low on average, and the root-mean-square error of the logarithm was 26% (32% among films), against 53% for one constant. By a split made afterwards, the 71 that are based on transition metals give 21% against 28%, with 83% of clearly different pairs in the right order, where our bar is 85%. All ten that measure over 300 µΩ cm came out at 0.4 to 0.7 of that. Only one of the 93 held nitrogen, and none was a boride or phosphide of an early transition metal.", "at_300_k_microohm_cm": 149.0, "at_other_broadenings_microohm_cm": {"0.05 eV": 156.0, "0.2 eV": 149.0, "0.4 eV": 143.0}, "notes_on_the_results": {"cautions": ["Among the checked alloys that were calculated at 100 to 200 µΩ cm, one constant did as well as this method (22%), so a small difference from another such alloy may not be real."]}}, "density_of_states": {"method": "Our sums over the same levels, in r²SCAN without spin, by our plane-wave PAW DFT code, each broadened by exp(−x²/s²) with s = 0.15 eV, and counting both spins.", "known_error": "It wasn't checked against measurements. A measured Sommerfeld coefficient is larger than the bare one, by the electrons' coupling to vibrations and spins.", "at_the_fermi_level_per_ev_and_atom": 0.81}, "run_times": ["r²SCAN ground state and Kubo–Greenwood sums in our DFT code (100 atoms): 357 s on 16 vCPUs (AMD EPYC)."]}